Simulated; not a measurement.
{"formula": "Sr2CuO2Cl", "space_group": "R-3m", "property": "quasiparticle band gap", "method": {"name": "G₀W₀ from r²SCAN with the DFT code's correction for the incomplete basis, without phonons or spin–orbit coupling, but for the values that name the coupling", "program": "The DFT code, with the basis correction from", "known_error": "In our tests on 40 compounds of Cu, G₀W₀ from r²SCAN with the basis correction and the self-energy's diagonal alone missed 26 measured band gaps by 0.3 eV on average (by 14% in the median) and by 0.8 at worst, and was too wide in 6 and too narrow in 20. It lay from 0.19 eV below to 0.78 eV above the 14 measured optical gaps, which excitons can lower, and differed from them by 7% in the median. Spin–orbit coupling was included in those tests."}, "notes": ["For the gap with spin–orbit coupling, each band edge is moved as the coupling moves it in r²SCAN.", "Excitons absorb light below this gap: by some tens of meV in a covalent semiconductor, by up to several tenths of an eV in an oxide, and by 1 to 4 eV where molecular ions or separate groups, such as NO₂⁻ or VO₄³⁻, hold them.", "Coordinates of k are in the reciprocal axes of the conventional cell."], "structure": {"cell": {"a": 4.012, "c": 27.456}, "sites": [["Sr", "6c", 0, 0, 0.2441], ["Cu", "3a", 0, 0, 0], ["O", "6c", 0, 0, 0.0653], ["Cl", "3b", 0, 0, 0.5]], "relaxed_in": "r²SCAN", "starting_structure": "a measured one from the Crystallography Open Database"}, "values": {"band_gap_eV": 4.61, "gap_type": "indirect", "valence_top_at": "zone-boundary point k = (0.5, 0, 0.5)", "conduction_bottom_at": "Γ", "least_direct_gap_eV": 4.81, "least_direct_gap_at": "zone-boundary point k = (0.5, 0, 0.5)", "numerical_error_eV": 0.25, "quasiparticle_weight_at_valence_top": 0.68, "quasiparticle_weight_at_conduction_bottom": 0.79, "gap_between_the_same_states_in_r²SCAN_eV": 2.86, "gap_between_the_same_states_with_bare_exchange_eV": null, "band_gap_with_spin_orbit_eV": 4.59, "least_direct_gap_with_spin_orbit_eV": 4.8}, "ground_state": {"method": "r²SCAN", "program": "dft", "energy_above_hull_meV_per_atom": 0, "band_gap_eV": 2.86, "magnetic_order": "none"}, "notes_on_the_results": {"notes": ["On 50 k-points, with the screening and the empty bands cut off at 100 eV, G₀W₀'s gap is an unconverged 4.19 eV between the final edge states. Extrapolating the mesh, from 32 and 50 points, changes that by 0.00 eV. The DFT code's own correction for the incomplete basis, taken from two further runs on that finer mesh, one without it and one with it and with the program's own choice of bands and screening cutoff, changes it by +0.42 eV. The numerical error is about ±0.25 eV, mostly from the basis. The basis's share of that error isn't measured for this crystal, but is taken as 40% of the correction, and at least 0.25 eV.", "An edge lies at a k-point that only the coarser mesh has, so the gap with bare exchange isn't given.", "The compact d levels of Cu converge very slowly with the basis in GW, so where they form a band edge, the gap rests on the DFT code's correction for that basis, and may be off by a few tenths of an eV.", "Spin–orbit coupling changes r²SCAN's gap by under 0.02 eV.", "As is usual, this G₀W₀ takes only the self-energy's diagonal, and linearises the quasiparticle equation. The weights Z are from the runs without the basis correction.", "The DFT code gives the quasiparticle levels and their correction for the basis, and our own scripts extrapolate them in k-points and interpolate them onto a denser mesh of k-points.", "The remaining notes are on the crystal's structure and ground state.", "The crystal's relaxation began in space group P3_121 with 18 atoms in the primitive cell, and ended within 0.03 Å of the higher symmetry of space group R-3m."]}, "run_times": {"this_property": ["G₀W₀@r²SCAN quasiparticle energies with their ground state, 2 runs (6 atoms, 319 bands, 100 eV screening cutoff): 10 s (32 k-points) and 14 s (50 k-points) on 4 vCPUs (Intel Xeon).", "r²SCAN single point with band energies (6 atoms, 100 k-points, bands at 4 k-points): 4 s on 4 vCPUs (Intel Xeon).", "G₀W₀@r²SCAN quasiparticle energies without the basis correction, with their ground state (6 atoms, 50 k-points, 319 bands, 100 eV screening cutoff): 81 s on 4 vCPUs (Intel Xeon).", "G₀W₀@r²SCAN quasiparticle energies with the basis correction, with their ground state (6 atoms, 50 k-points, 204 bands, 101 eV screening cutoff): 76 s on 4 vCPUs (Intel Xeon).", "r²SCAN+SOC single point with band energies (6 atoms, 100 k-points, with a search for the band edges over many further k-points): 7 s on 16 vCPUs (Intel Xeon).", "Together these used 14 vCPU-minutes."]}}